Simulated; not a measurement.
{"formula": "Ca4PrO(BO3)3", "space_group": "Cm", "property": "the electronic and static permittivities, Born charges and optical vibrations at Γ", "method": {"name": "the dielectric response, starting from the crystal as relaxed in B3LYP", "program": "our DFT code", "run_in": "B3LYP", "as_run": ["Our DFT code calculated the response to a field and the vibrations at Γ by perturbation theory in B3LYP, for the relaxed crystal. The force constants come from a coarser k-mesh than usual, and are corrected by the change that r²SCAN shows between the two."], "by_quantity": ["birefringence: B3LYP, of the electrons alone, at long wavelengths; in size", "refractive index: B3LYP, of the electrons alone, at long wavelengths"], "in_general": "Perturbation theory gives the electronic permittivity and, except in most magnets, the Born charges. Where it can't take the ground state's functional, another stands in. Harmonic vibrations give the ions' part. Against measurements, r²SCAN's electronic permittivity was typically 5% off (HSE06's 2%), at worst 31% high or 66% low, and the top frequency 3%. Across 120 crystals, r²SCAN's static permittivity was typically 4% off below 20, and 21% above. Our DFT code gives the electrons' response and force constants. A repeat uses VASP. Our own scripts take slopes where runs give only forces or Berry phases, impose symmetry and sum rules, find the modes, and apply Gonze and Lee's formulas.", "caveats": ["Our PAW files hold the 4f electrons of Pr in the core, as those of a trivalent ion, so its 4f moments and levels are left out unless a method treats that shell by name."]}, "notes": ["Our DFT code calculated the response to a field and the vibrations at Γ by perturbation theory in B3LYP, for the relaxed crystal. The force constants come from a coarser k-mesh than usual, and are corrected by the change that r²SCAN shows between the two."], "caution": "Some of these results are doubtful; see the notes after them.", "values": {"electronic_permittivity": 2.89, "static_permittivity": null, "refractive_index": 1.699, "birefringence": 0.033, "lowest_optical_vibration_at_Γ_in_cm⁻¹": 5, "highest_vibration_at_Γ_without_the_longitudinal_shift_in_cm⁻¹": 1344, "highest_vibration_at_Γ_with_the_longitudinal_shift_in_cm⁻¹": 1355}, "structure": {"cell": {"a": 8.206, "b": 16.187, "c": 3.642, "beta": 101.41}, "sites": [["Ca", "4b", 0, 0.114, 0], ["Ca", "4b", 0.1275, 0.3195, 0.3365], ["Pr", "2a", 0.3563, 0, 0.671], ["B", "2a", 0.7398, 0, 0.3756], ["B", "4b", 0.3095, 0.1963, 0.7532], ["O", "2a", 0.1761, 0, 0.0879], ["O", "2a", 0.5681, 0, 0.2823], ["O", "4b", 0.1572, 0.8295, 0.5566], ["O", "4b", 0.3239, 0.4259, 0.4218], ["O", "4b", 0.3205, 0.2712, 0.9339], ["O", "4b", 0.4494, 0.1476, 0.7628]], "relaxed_in": "B3LYP", "starting_structure": "a measured one from the Crystallography Open Database"}, "notes_on_the_results": {"notes": ["Electronic permittivity ε∞, with the ions held: 2.91 along b, and from 2.82 to 2.93 in the plane of a and c, with a mean of 2.89. Well below the gap and above the vibrations, the mean gives a refractive index of 1.699, and the birefringence is 0.033.", "Born charges in e, as means over directions, with their range over an element's sites: Ca +2.37 to +2.41, Pr +3.78, B +1.95 to +2.12, O −2.36 to −1.85.", "The static permittivity is too unsure to count as a result. A polar vibration, at 5 cm⁻¹, is too near zero to tell whether the crystal would distort, since for such a vibration a real frequency under 26 cm⁻¹ can't be told from an imaginary one. As calculated, the static permittivity would be 66.5 along b, and from 8.79 to 10.2 in the plane of a and c, with a mean of 28.5. The polar vibrations' mean frequency, weighted by what each adds and taken over inverse squares, is only roughly 7 cm⁻¹.", "Optical vibrations at Γ, without the longitudinal shift, run from 5 to 1344 cm⁻¹, and number 51. The lowest one's kinetic energy is 53% O, 24% Ca and 23% Pr, and the highest one's 71% B and 29% O. With the field that a long polar wave brings, the highest frequency in any direction is 1355 cm⁻¹."], "on_the_method": {"caveats": ["The static permittivity is too unsure to count as a result. A polar vibration, at 5 cm⁻¹, is too near zero to tell whether the crystal would distort, since for such a vibration a real frequency under 26 cm⁻¹ can't be told from an imaginary one."]}}, "run_times": {"this_calculation": ["Our DFT code, B3LYP DFPT Γ-point phonons with their ground state (18 atoms, 20 k-points): 39 min on 16 vCPUs (AMD EPYC).", "Our DFT code, r²SCAN DFPT Γ-point phonons with their ground state, 2 runs (18 atoms): 2.5 min (20 k-points) and 6.0 min (48 k-points) on 16 vCPUs (AMD EPYC).", "Our DFT code, B3LYP single point (18 atoms, 10 k-points): 26 s on 16 vCPUs (AMD EPYC).", "Our DFT code, B3LYP DFPT permittivity and Born charges with their ground state (18 atoms, 10 k-points): 3.1 min on 16 vCPUs (AMD EPYC).", "Together these used 14 vCPU-hours."]}}